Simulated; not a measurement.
{"formula": "SbSeI", "space_group": "Pnma", "property": "relaxed structure and ground state", "method": {"name": "PBE+D3", "program": "dft", "in_general": "The crystal is relaxed with density functional theory in a plane-wave PAW code, using PBE+D3, with spin. That is PBE, a GGA functional, with the D3(BJ) correction for dispersion forces. DFT starts from a learned potential's guess (PET-MAD or PET-OMat) where that lies near the starting structure, and from the starting structure too where the guess goes far. A few collinear magnetic orders are tried wherever a moment survives, and the relaxation keeps the starting symmetry unless such an order lowers it. All this is at 0 K, for perfectly ordered crystals, without zero-point energy, spin–orbit coupling or a Hubbard U.", "caveats": ["Spin–orbit coupling, which is left out, may narrow this gap. In our tests on 207 iodides, pooled over methods from PBE and r²SCAN to hybrids and G₀W₀, it took 0.2 eV off the gap in the median, and up to 0.5."]}, "values": {"volume_Å3_per_atom": 30.79, "density_g_per_cm3": 5.89, "formation_energy_eV_per_atom": -0.327, "band_gap_eV": 1.31, "least_direct_gap_eV": 1.36, "magnetic_order": "none"}, "structure": {"cell": {"a": 8.637, "b": 4.111, "c": 10.406}, "sites": [["Sb", "4c", 0.1231, 0.25, 0.1289], ["Se", "4c", 0.3315, 0.25, 0.4503], ["I", "4c", 0.0159, 0.25, 0.6723]], "relaxed_in": "PBE+D3", "starting_structure": "a measured one from the Crystallography Open Database", "before_relaxation": {"space_group": "Pnma", "cell": {"a": 8.698, "b": 4.127, "c": 10.412}, "sites": [["Sb", "4c", 0.1183, 0.25, 0.1285], ["Se", "4c", 0.3346, 0.25, 0.4518], ["I", "4c", 0.0156, 0.25, 0.6735]]}}, "measured": ["Measured at an unlisted temperature: a = 8.698 Å, b = 4.127 Å and c = 10.412 Å (Ibanez et al., Journal of Solid State Chemistry, 1983; COD 1008204). The relaxed volume is 1.1% smaller. In the measured cell, the relaxed fractional coordinates put every atom within 0.05 Å of its measured place."], "notes_on_the_results": {"notes": ["Relaxed SbSeI: space group Pnma, 12 atoms in the primitive cell, 30.79 Å³ per atom, 5.89 g/cm³", "Neighbours: Sb has 3 Se (1 at 2.65 and 2 at 2.80 Å) and 4 I (2 at 3.15 and 2 at 3.76 Å) [1 more Se at 3.80 Å]. Se has 3 Sb (1 at 2.65 and 2 at 2.80 Å). I has 4 Sb (2 at 3.15 and 2 at 3.76 Å, the nearest two 81° apart). The shortest Sb–Sb distance is 3.99 Å.", "The strongest bonds, judged by their lengths, form chains, and the shortest contact between those is Se–I at 3.57 Å.", "Formation energy: −0.327 eV per atom, from rhombohedral Sb (space group R-3m), trigonal Se (space group P3_121) and solid I₂ (space group Cmce).", "Magnetism: no moments survive from a start with parallel spins.", "Band gap (PBE+D3): 1.31 eV, indirect, from a point near k = (0, 0, 0.44) to a point near k = (0.3, 0, 0.37). At their nearest, the two edges' k-points lie 0.22 Å⁻¹ apart. The least direct gap is 1.36 eV, at a point near k = (0.27, 0, 0.37). Spin–orbit coupling, which is left out, may narrow this gap. In our tests on 207 iodides, pooled over methods from PBE and r²SCAN to hybrids and G₀W₀, it took 0.2 eV off the gap in the median, and up to 0.5. Here k is in the reciprocal axes of the conventional cell."]}, "run_times": {"this_calculation": ["PBE+D3 single point (12 atoms, 36 k-points, spin-polarised): 10 s on 4 vCPUs (AMD EPYC).", "PBE+D3 relaxation (12 atoms, 36 k-points, 9 steps): 17 s on 4 vCPUs (AMD EPYC).", "PBE+D3 relaxation (12 atoms, 120 k-points, 6 steps): 11 s on 16 vCPUs (AMD EPYC).", "PBE+D3 single point with band energies, 4 runs (12 atoms, 36 k-points): from 12 s (bands at 37 k-points) to 30 s (bands at 67 k-points) on 4 vCPUs (AMD EPYC), summing to 74 s.", "s-dftd3, D3 dispersion energies at several volumes (12 atoms): 1 s on 4 vCPUs (AMD EPYC).", "Together these used 9.7 vCPU-minutes."]}}